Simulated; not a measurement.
{"formula": "GdInI6", "space_group": "C2", "property": "Bader charges", "method": {"name": "r²SCAN+rVV10, with Bader's analysis of the density", "program": "our DFT code", "known_error": "In our tests on over 100 crystals, our DFT code's and VASP's mean charges of an element differed by 0.01 e in the median, and by about 0.3 e at most, in perchlorates, where our DFT code's match a calculation with all the electrons."}, "notes": ["A Bader charge is not an oxidation state: in a salt it's usually smaller, and in an alloy it also counts how the atoms share the space.", "Our own script averages the atoms' charges, and gives any maximum of the density on a bond between two like atoms of a non-metal or metalloid to those atoms.", "The values leave out spin–orbit coupling.", "The remaining notes are on the crystal's structure and ground state.", "The gap of a halide in r²SCAN+rVV10 is typically 25 to 35% too narrow, by our tests.", "With spin–orbit coupling a gap in r²SCAN+rVV10 is usually too narrow, so it needn't be nearer the real one than the gap without.", "r²SCAN+rVV10 can choose the wrong magnetic order, or give one to a crystal that really has none."], "caution": "The crystal's structure or ground state is in some doubt; see the notes after the results.", "values": {"mean_charges_e": {"Gd": 1.88, "In": 1.23, "I": -0.52}, "mean_basin_volumes_Å3": {"Gd": 18.2, "In": 17.7, "I": 48.7}}, "structure": {"cell": {"a": 7.409, "b": 12.842, "c": 7.354, "beta": 109.27}, "sites": [["Gd", "2a", 0, 0, 0], ["In", "2a", 0, 0.6673, 0], ["I", "4c", 0.2396, 0.8282, 0.2528], ["I", "4c", 0.2396, 0.6671, 0.7536], ["I", "4c", 0.2433, 0.5077, 0.2501]], "relaxed_in": "r²SCAN+rVV10", "starting_structure": "a calculated one from the Open Quantum Materials Database"}, "ground_state": {"method": "r²SCAN+rVV10", "program": "our DFT code", "energy_above_hull_meV_per_atom": 16, "magnetic_order": "ferromagnetic", "kind_of_order_is_decided_in_this_method": false}, "notes_on_the_results": {"notes": ["The remaining notes are on the crystal's structure and ground state.", "The magnetic order is undecided, since the lowest states are too close to rank with confidence. The spins lie 7.4 Å or more apart and hardly couple, so they would be paramagnetic at all but the lowest temperatures.", "The gap depends on the order: in r²SCAN+rVV10 and on the same k-points, another state, with opposed spins and no net moment, has a gap that is 0.06 eV wider."]}, "run_times": {"this_property": ["Our DFT code, r²SCAN+rVV10 single point with Bader charges (8 atoms, 180 k-points, spin-polarised): 1.8 min on 16 vCPUs (Intel Xeon)."]}}